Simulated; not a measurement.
{"formula": "CsBi4Te6", "space_group": "C2/m", "property": "an insulator's quasiparticle gap, with spin–orbit coupling", "method": {"name": "G₀W₀ with spin–orbit coupling, starting from the crystal as relaxed in r²SCAN+rVV10", "program": "dft", "run_in": "G₀W₀ with spin–orbit coupling", "as_run": ["G₀W₀ from r²SCAN, by the DFT code, on the structure that r²SCAN+rVV10 relaxed in the DFT code, with the screening's full dependence on frequency and without phonons."], "in_general": "One step of many-body perturbation theory corrects the band edges, usually r²SCAN's. With elements beyond Ni, each then moves as spin–orbit coupling moves it in r²SCAN. Excitons and phonons are left out. On 23 heavy-atom crystals it missed measured gaps by 0.2 eV on average and 0.9 at worst, mostly too wide. Beyond those, CsF's was 0.8 too narrow. Copper's filled d levels make gaps about 1 eV too narrow, probably partly because our basis is incomplete. The DFT code calculates the quasiparticle levels, and r²SCAN's with and without the coupling. Our own scripts extrapolate the first in plane waves and k-points, interpolate them onto the crystal's denser bands, and add the coupling's effect."}, "structure": {"cell": {"a": 52.026, "b": 4.397, "c": 14.53, "beta": 101.23}, "sites": [["Cs", "4i", 0.0542, 0, 0.0111], ["Cs", "4i", 0.3129, 0, 0.9845], ["Bi", "4i", 0.0149, 0, 0.2931], ["Bi", "4i", 0.0404, 0, 0.6387], ["Bi", "4i", 0.1359, 0, 0.2515], ["Bi", "4i", 0.1634, 0, 0.5912], ["Bi", "4i", 0.2646, 0, 0.2431], ["Bi", "4i", 0.2873, 0, 0.5894], ["Bi", "4i", 0.3848, 0, 0.223], ["Bi", "4i", 0.4105, 0, 0.5605], ["Te", "4i", 0.0808, 0, 0.2882], ["Te", "4i", 0.1055, 0, 0.6006], ["Te", "4i", 0.1244, 0, 0.9186], ["Te", "4i", 0.2027, 0, 0.2576], ["Te", "4i", 0.2251, 0, 0.575], ["Te", "4i", 0.2393, 0, 0.8976], ["Te", "4i", 0.3242, 0, 0.2592], ["Te", "4i", 0.346, 0, 0.5721], ["Te", "4i", 0.3775, 0, 0.8881], ["Te", "4i", 0.4418, 0, 0.2182], ["Te", "4i", 0.4665, 0, 0.5345], ["Te", "4i", 0.4922, 0, 0.8523]], "relaxed_in": "r²SCAN+rVV10", "starting_structure": "a measured one from the Crystallography Open Database"}, "values": {"band_gap_by_G₀W₀_plus_r²SCAN's_shift_by_spin–orbit_coupling_in_eV": null, "least_direct_gap_by_G₀W₀_plus_r²SCAN's_shift_by_spin–orbit_coupling_in_eV": null, "excess_of_the_least_direct_gap_over_the_band_gap_by_G₀W₀_plus_r²SCAN's_shift_by_spin–orbit_coupling_in_eV": null}, "notes_on_the_results": {"notes": ["G₀W₀ from r²SCAN, by the DFT code, on the structure that r²SCAN+rVV10 relaxed in the DFT code, with the screening's full dependence on frequency and without phonons.", "Band gap by G₀W₀, without spin–orbit coupling: 0.75 eV, indirect, from Γ to a point near k = (0.45, 0, −0.16). At their nearest, the two edges' k-points lie 0.08 Å⁻¹ apart. The least direct gap is 0.79 eV, at Γ. Here k is in the reciprocal axes of the conventional cell.", "The gap with the coupling isn't given as a value. The coupling leaves r²SCAN with little or no gap. Adding its shifts all the same would leave 0.24 eV, which may be far out and doesn't count as a result.", "In r²SCAN without rVV10, G₀W₀'s two edge states lie 0.55 eV apart. With bare exact exchange in place of r²SCAN's exchange and correlation they would lie 4.2 eV apart, so screening takes back 3.4 eV. The quasiparticles' weights Z are 0.75 at the top and 0.76 at the bottom.", "Convergence: 5 k-points, with the screening and the empty bands cut off at 100 eV, give an unconverged 0.70 eV. Extrapolating the mesh, from 3 and 5 points, changes that by −0.02 eV. Extrapolating the basis, by runs with harder PAW files and cutoffs of up to 260 eV on a coarser mesh, and by a remainder that is fitted to higher cutoffs in small cells, changes it by +0.07 eV. The numerical error is about ±0.06 eV, mostly from the basis."], "on_the_method": {"caveats": ["The numerical error is about ±0.06 eV, mostly from the basis."]}}, "run_times": {"this_calculation": ["G₀W₀@r²SCAN quasiparticle energies with their ground state, 5 runs (44 atoms): from 2.3 min (3 k-points, 4,032 bands, 100 eV screening cutoff) to 63 min (3 k-points, 15,914 bands, 260 eV screening cutoff) on 60 vCPUs (AMD EPYC), summing to 1.7 h.", "r²SCAN+rVV10 single point with band energies, 2 runs (44 atoms, 40 k-points): 54 s (bands at 3 k-points) and 67 s (bands at 1 k-point) on 16 vCPUs (Intel Xeon).", "r²SCAN single point, 2 runs (44 atoms): 22 s (20 k-points) and 33 s (40 k-points) on 16 vCPUs (AMD EPYC).", "r²SCAN single point with band energies, 5 runs (44 atoms, 40 k-points): from 36 s (bands at 3 k-points) to 1.9 min (bands at 37 k-points) on 16 vCPUs, summing to 6.4 min.", "r²SCAN+SOC single point with band energies (44 atoms, 20 k-points, with a search for the band edges over many further k-points): 8.5 min on 16 vCPUs (Intel Xeon).", "Together these used 108 vCPU-hours."]}}